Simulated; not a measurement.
{"formula": "Y3Co2In3", "space_group": "Amm2", "property": "orbital make-up of the electronic states", "method": {"name": "r²SCAN, with Löwdin's projections of the states", "program": "our DFT code", "known_error": "In our tests on 61 crystals, our DFT code and VASP agreed within 0.05 eV on a centre and 1 point on a share nine times in ten, but another choice of orbitals often changes a share by 10 to 60% of itself, and typically moves a centre by 0.1 eV, or by 0.3 for an early metal's d and 0.7 for a metal's p."}, "notes": ["Our DFT code projects the states on free atoms' orbitals, made orthogonal by Löwdin's method, and our own script averages over energy, so counts and shares are approximate.", "A shell's centre is the mean energy of the middle 80% of its filled states, over all its element's atoms, and its marks are the means around their 10% and 90% points. Its count includes its share of the bonds, so a formally empty shell has one too.", "Energies are from the Fermi level, and states are counted down to −12 eV, or −17 for Y 4d, In 5s and In 5p. A shell may have gaps between its marks, so its centre is a mean and needn't be a level. Weight in a distant band can pull a mark far out, and the centre too.", "Densities of states are of both spins, and are converged to about 5%, except beside narrow peaks and in dips. Those at the Fermi level are averaged over about 0.1 eV, so beside a steep edge they take in its tail.", "The rest of the states lies in shells that aren't named, such as most elements' outer s, or in no orbital, as between the atoms. Most metals' empty p shells aren't projected on, so their neighbours' counts and shares take in part of that weight.", "The d shell of Y is wide enough to take in part of the neighbours' states, so its weight in the filled states and at the Fermi level can be too high.", "These states are calculated without spin–orbit coupling, which would split In 5p.", "The remaining notes are on the crystal's structure and ground state.", "r²SCAN puts the magnetic metals Cr, Fe and Co too low in energy beside many of their compounds, so one that has been made can seem unstable, most of all where that element is among its competing phases.", "r²SCAN can give a metal moments that are too large, or that the real one lacks, and can choose the wrong order."], "structure": {"cell": {"a": 3.708, "b": 12.938, "c": 7.515}, "sites": [["Y", "2a", 0, 0, 0], ["Y", "4d", 0, 0.213, 0.3939], ["Co", "4e", 0.5, 0.1594, 0.1067], ["In", "2b", 0.5, 0, 0.3534], ["In", "4e", 0.5, 0.1218, 0.7133]], "relaxed_in": "r²SCAN", "starting_structure": "a calculated one from the Alexandria database"}, "values": {"filled_shells": {"Y 4d": {"electrons_per_atom": 2.2, "centre_eV": -1.95, "lower_mark_eV": -5.0, "upper_mark_eV": -0.4}, "Co 3d": {"electrons_per_atom": 7.8, "centre_eV": -2.03, "lower_mark_eV": -3.1, "upper_mark_eV": -0.9}, "In 5s": {"electrons_per_atom": 1.1, "centre_eV": -5.78, "lower_mark_eV": -7.6, "upper_mark_eV": -2.6}, "In 5p": {"electrons_per_atom": 2.3, "centre_eV": -2.25, "lower_mark_eV": -5.5, "upper_mark_eV": -0.4}}, "states_at_the_fermi_level_per_eV_per_atom": 0.59, "mean_states_per_eV_per_atom_in_ranges_from_the_fermi_level": {"−1.5 to 0 eV": 0.94, "−0.3 to 0 eV": 0.63, "0 to 0.3 eV": 0.55, "0 to 1.5 eV": 0.61}, "shares_at_the_fermi_level_percent": {"Y 4d": 37, "In 5p": 30, "Co 3d": 24, "In 5s": 2, "the rest": 7}, "states_at_the_fermi_level_per_eV_per_atom_of_its_element": {"Y 4d": 0.58, "Co 3d": 0.56, "In 5s": 0.03, "In 5p": 0.47}}, "ground_state": {"method": "r²SCAN", "program": "our DFT code", "energy_above_hull_meV_per_atom": 110, "magnetic_order": "antiferromagnetic"}, "repeats": [{"of": "the analysis of the shells", "report": ["Our own script projected VASP's r²SCAN states of our DFT code's structure on free atoms' orbitals, made orthogonal by Löwdin's method, so counts and shares are approximate.", "Filled states per atom, of the shells that this analysis covers, with their centre, and in brackets their mean energies around the 10% and the 90% mark: Y 4d, 2.2 electrons at −1.99 eV (−5.20 to −0.37); Co 3d, 7.8 electrons at −2.05 eV (−3.15 to −0.91); In 5s, 1.1 electrons at −5.74 eV (−7.59 to −2.48); In 5p, 2.2 electrons at −2.21 eV (−5.49 to −0.43).", "Energies are from the Fermi level, and states are counted down to −12 eV, or −17 for Y 4d, In 5s and In 5p. A shell may have gaps between its marks, and a little weight in a distant band can pull either one far out. The d shell of Y is wide enough to take in part of its neighbours' states, so its count can be too high."]}, {"of": "the analysis of the Fermi level", "report": ["Our own script projected VASP's r²SCAN states of our DFT code's structure on free atoms' orbitals, made orthogonal by Löwdin's method, so counts and shares are approximate.", "States at the Fermi level, per eV and per atom of each element: Y 4d 0.562, Co 3d 0.532, In 5s 0.030 and In 5p 0.443. So the states there are 37% Y 4d, 23% Co 3d, 2% In 5s, 29% In 5p and 8% in other orbitals. The d shell of Y is wide enough to take in part of its neighbours' states, so its share can be too high.", "All the states, of both spins, per eV and atom: 0.568 at the Fermi level. Below it they average 0.630 over 0.3 eV and 0.931 over 1.5 eV, and above it 0.548 and 0.604.", "Within 1.5 eV of the Fermi level, and averaged over about 0.1 eV, that density is highest (1.52) at −1.30 eV. It is lowest (0.46) at +0.90 eV."]}], "notes_on_the_results": {"notes": ["Within 1.5 eV of the Fermi level the density of states, per eV and atom and averaged over about 0.1 eV, is highest (1.50) at −1.30 eV. Within 1.5 eV of the Fermi level it is lowest (0.46) at +0.90 eV.", "The remaining notes are on the crystal's structure and ground state.", "The crystal's relaxation began in space group P-62m with 8 atoms in the primitive cell, and didn't keep that symmetry."]}, "run_times": {"this_property": ["Our DFT code, r²SCAN single point with density of states (16 atoms, 150 k-points, 810-point k-mesh for the density of states, spin-polarised): 90 s on 16 vCPUs (AMD EPYC)."]}}